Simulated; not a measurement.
{"material": "amorphous SiO₂/largely crystalline HfO₂ with an oxide layer of Zr", "family": "dipole layers between amorphous silica and largely crystalline hafnia", "design": {"dopant": "Zr", "codopant": null, "share": 50}, "added_cations_1e14_per_cm2": {"Zr": 7.26}, "method": "Learned potentials made this structure. NEP89 quenched the two films, and PET-MAD relaxed them, and then, with every mass set to 25 u, melted the middle of the stack at 5000 K, held it at 3200 K for 4.5 ps, cooled it to 1400 K in 9 ps and then to 100 K, and relaxed it. r²SCAN at 500 eV (PAW, Γ point, dipole correction) then relaxed it for up to 12 steps, towards 0.12 eV/Å. Atoms tagged 0 stayed where the potentials put them, and those tagged 2 moved as one body. The undoped stacks' and crystalline oxides' values were calculated beforehand in the DFT code, with the same PAW files. A threshold shift is the vacuum step of a blank, which is the same stack with a layer of HfO₂, less this stack's.", "check_against_measurements": "This method missed its check: for six elements, differences between mean shifts were 0.32 V off, where 0.25 was allowed and predicting no change gives 0.44. That supports a large change's direction, and not its size. The other quantities are unchecked. No measured shift was compared for Zr.", "limits": "There is no silicon channel, gate metal or fixed charge, and the layer was put at the interface by hand. The potentials have no explicit long-range electrostatics. PET-MAD's energies favour large dipoles more than r²SCAN's do, so it probably exaggerates differences between layers. The slab's free faces can set its gap. The melt's height is fixed by an assumed volume for each oxide, which the added thickness mostly repeats.", "note": "This is one small glass. Its step scatters from glass to glass by 0.6 to 1.2 V, depending on the layer, so only the mean of many is a prediction. A state's shares are as the DFT code divides it among the atoms, and another division would give other shares.", "zero_of_the_shifts": "The blank only adds HfO₂ to HfO₂, which should shift nothing, yet its vacuum step lies 0.26 ± 0.05 V from that of the stack with no layer, for an unknown cause. So the zero of these shifts is unsure by about that much, and those from the blank were mostly more negative than the measured ones. This layer's mean shift is negative from the blank and positive from the stack with no layer, so the calculation doesn't show which way it moves a threshold.", "threshold_shift_of_all_cells_V": {"mean": -0.075, "standard_error": 0.065, "cells": 125, "mean_from_the_stack_with_no_layer": 0.199}, "r2SCAN": {"vacuum_step_hafnia_less_silica_eV": -1.478, "slab_gap_eV": 4.248, "highest_filled_state_shares": {"Si": 0.03, "O": 0.96, "Hf": 0.0, "Zr": 0.01}, "lowest_empty_state_shares": {"Si": 0.01, "O": 0.35, "Hf": 0.07, "Zr": 0.56}, "threshold_shift_V": -0.664, "largest_force_left_eV_per_angstrom": 0.1, "dopants": {"Zr": {"effective_coordination_number": 5.07, "oxygen_bond_angstrom": 2.062, "share_of_its_oxygens_on_Si": 0.43, "share_of_its_oxygens_on_Hf": 0.4}}, "Si_O_Si_bridges": 41, "oxygens_on_one_Si": 14, "O_O_bonds": 0}, "structure_from_the_learned_potentials": {"cell_angstrom": [10.5, 10.5, 29.0], "elements": "Si Si O O O Si O Si Si O O Si O O Si O O O O O O Si O O Si Si Si Si O O O Si O O O O Si O Si O O O O O Si O O O Si O O Si O Si O O Si O O O Si O Si O O O O O Si O Si O Hf O Hf O O O O O O O O O Hf Hf Hf Hf O O O O O O O Hf Hf Hf O O O O O Hf Hf O O O O Hf O Hf O O O Hf O Hf Hf O Hf O O Hf O O O O Hf Hf Hf O Hf O O O O O Hf O Hf O O O Zr Zr O Zr O O Zr O O Zr O Zr O O O Zr Zr O O O O O O O", "tags": "110100111011100001001011010000100110001000000011011111000101111100111011111111111121212121222112112221222221222212122122121212212121112121111222111111111111111111111111", "positions_angstrom": [[8.484, 1.354, 11.562], [5.724, 7.531, 9.423], [6.332, 1.3, 5.114], [0.405, 6.569, 11.513], [5.314, 8.679, 8.322], [4.929, 1.329, 5.968], [1.192, 0.098, 14.444], [7.887, 3.906, 10.533], [2.576, 9.939, 10.69], [9.841, 3.925, 6.842], [6.578, 4.737, 11.074], [7.96, 1.324, 14.7], [8.39, 1.575, 13.168], [1.359, 10.039, 5.361], [8.41, 9.022, 7.309], [3.289, 8.158, 5.541], [5.456, 6.79, 6.338], [7.485, 2.341, 10.792], [3.045, 9.826, 7.554], [9.927, 9.384, 6.88], [4.516, 6.584, 9.922], [8.284, 3.799, 7.303], [1.672, 0.713, 10.23], [1.602, 3.231, 11.271], [10.483, 0.13, 6.006], [9.832, 7.572, 12.211], [7.74, 1.018, 5.889], [6.879, 6.454, 7.032], [4.402, 2.863, 6.048], [0.426, 1.409, 6.876], [9.976, 1.612, 11.014], [3.821, 6.833, 6.32], [3.861, 0.31, 5.278], [1.904, 8.057, 14.428], [6.835, 2.38, 15.223], [8.003, 7.577, 6.704], [0.567, 2.962, 7.268], [3.082, 6.84, 7.799], [0.844, 2.155, 10.32], [7.867, 2.301, 6.875], [8.279, 9.181, 8.901], [9.19, 0.723, 5.135], [6.716, 6.516, 8.652], [3.444, 5.372, 5.694], [4.472, 10.071, 8.327], [1.948, 3.514, 6.693], [4.845, 8.24, 14.972], [4.0, 10.225, 9.91], [2.856, 9.693, 5.924], [9.018, 6.814, 13.339], [10.188, 7.381, 16.078], [3.46, 5.81, 8.957], [6.406, 8.339, 10.63], [6.052, 4.721, 12.614], [8.104, 3.951, 8.895], [0.556, 2.949, 8.886], [3.469, 4.04, 6.644], [0.109, 8.911, 12.733], [7.447, 10.14, 6.671], [2.659, 2.474, 13.753], [1.011, 6.883, 15.321], [7.397, 10.328, 15.005], [1.88, 6.868, 10.949], [2.079, 8.386, 10.362], [3.98, 4.497, 8.149], [5.157, 0.792, 7.502], [2.131, 5.699, 9.848], [7.955, 10.363, 11.276], [1.467, 9.371, 13.468], [7.414, 4.981, 6.607], [7.876, 9.009, 10.444], [8.922, 7.955, 10.977], [7.473, 9.705, 19.459], [4.296, 0.835, 18.104], [4.147, 9.86, 19.684], [0.294, 3.31, 13.826], [6.425, 9.047, 17.748], [4.624, 0.642, 15.171], [5.939, 3.266, 20.287], [1.593, 3.952, 17.976], [5.801, 5.757, 19.873], [0.872, 8.712, 18.311], [2.408, 9.588, 23.877], [5.957, 8.446, 20.147], [2.406, 2.903, 22.351], [2.513, 2.009, 18.309], [5.906, 8.152, 22.357], [7.605, 4.764, 19.765], [4.156, 6.749, 21.871], [3.962, 8.442, 18.253], [9.408, 9.584, 23.882], [7.656, 9.271, 22.064], [2.406, 1.527, 23.824], [9.419, 3.904, 20.138], [5.026, 3.961, 16.017], [4.158, 0.238, 23.449], [9.614, 7.548, 17.98], [9.432, 0.749, 17.502], [2.407, 6.778, 23.827], [0.656, 9.271, 22.061], [0.659, 6.75, 21.87], [9.316, 8.666, 20.159], [0.656, 4.021, 22.059], [5.906, 2.904, 22.352], [7.658, 0.237, 23.45], [2.404, 4.336, 23.878], [7.655, 6.751, 21.871], [2.451, 5.734, 20.133], [4.155, 1.5, 21.868], [7.657, 5.487, 23.45], [0.659, 1.499, 21.866], [9.407, 2.903, 22.351], [8.874, 9.4, 17.7], [5.908, 4.332, 23.88], [7.538, 1.038, 18.14], [4.156, 5.487, 23.452], [7.658, 1.499, 21.867], [3.199, 4.636, 16.678], [0.657, 5.487, 23.449], [9.407, 6.774, 23.824], [0.644, 9.835, 19.978], [4.157, 4.022, 22.063], [3.957, 5.897, 18.144], [9.407, 8.153, 22.355], [2.445, 8.492, 20.302], [4.16, 9.274, 22.06], [9.407, 1.523, 23.82], [2.373, 3.112, 20.22], [2.408, 8.154, 22.354], [2.304, 7.221, 18.66], [0.658, 0.238, 23.447], [2.092, 6.493, 16.525], [4.141, 4.653, 19.942], [9.358, 1.521, 15.572], [5.906, 9.581, 23.886], [8.012, 6.483, 18.728], [9.407, 4.334, 23.878], [2.346, 0.436, 19.638], [5.889, 2.057, 18.676], [5.919, 0.453, 19.988], [0.828, 4.518, 19.779], [5.908, 1.522, 23.819], [7.657, 4.022, 22.061], [5.904, 6.773, 23.826], [1.079, 1.908, 15.116], [4.547, 2.543, 14.664], [5.415, 6.18, 12.909], [5.72, 9.71, 15.863], [0.904, 1.308, 17.178], [7.202, 4.625, 13.787], [1.946, 4.164, 12.986], [2.8, 2.64, 16.183], [8.975, 4.604, 15.634], [9.264, 4.85, 13.638], [3.264, 5.097, 14.612], [7.09, 4.482, 16.05], [0.384, 6.231, 18.809], [2.617, 9.791, 12.362], [7.165, 3.749, 18.073], [5.758, 7.125, 18.277], [3.92, 6.855, 13.882], [0.763, 5.695, 14.245], [9.939, 0.78, 19.416], [6.36, 6.28, 16.607], [5.023, 3.504, 12.923], [4.178, 3.363, 18.371], [2.774, 6.415, 12.24], [9.05, 4.312, 11.593]]}, "structure_after_r2SCAN": {"cell_angstrom": [10.5, 10.5, 29.0], "elements": "Si Si O O O Si O Si Si O O Si O O Si O O O O O O Si O O Si Si Si Si O O O Si O O O O Si O Si O O O O O Si O O O Si O O Si O Si O O Si O O O Si O Si O O O O O Si O Si O Hf O Hf O O O O O O O O O Hf Hf Hf Hf O O O O O O O Hf Hf Hf O O O O O Hf Hf O O O O Hf O Hf O O O Hf O Hf Hf O Hf O O Hf O O O O Hf Hf Hf O Hf O O O O O Hf O Hf O O O Zr Zr O Zr O O Zr O O Zr O Zr O O O Zr Zr O O O O O O O", "tags": "110100111011100001001011010000100110001000000011011111000101111100111011111111111121212121222112112221222221222212122122121212212121112121111222111111111111111111111111", "positions_angstrom": [[8.53, 1.37, 11.514], [5.728, 7.534, 9.419], [6.332, 1.3, 5.114], [0.444, 6.632, 11.504], [5.314, 8.679, 8.322], [4.929, 1.329, 5.968], [1.29, 0.131, 14.415], [7.93, 3.918, 10.512], [2.596, 9.948, 10.635], [9.841, 3.925, 6.842], [6.645, 4.788, 11.014], [8.095, 1.387, 14.63], [8.495, 1.665, 13.101], [1.359, 10.039, 5.361], [8.41, 9.022, 7.309], [3.289, 8.158, 5.541], [5.456, 6.79, 6.338], [7.511, 2.359, 10.777], [3.045, 9.826, 7.554], [9.927, 9.384, 6.88], [4.519, 6.582, 9.913], [8.284, 3.799, 7.303], [1.689, 0.699, 10.15], [1.709, 3.198, 11.202], [10.483, 0.13, 6.006], [9.871, 7.631, 12.205], [7.74, 1.018, 5.889], [6.879, 6.454, 7.032], [4.402, 2.863, 6.048], [0.426, 1.409, 6.876], [10.02, 1.606, 10.969], [3.821, 6.833, 6.32], [3.861, 0.31, 5.278], [1.999, 8.098, 14.3], [6.968, 2.428, 15.168], [8.003, 7.577, 6.704], [0.567, 2.962, 7.268], [3.082, 6.84, 7.799], [0.887, 2.145, 10.284], [7.867, 2.301, 6.875], [8.279, 9.181, 8.901], [9.19, 0.723, 5.135], [6.716, 6.516, 8.652], [3.444, 5.372, 5.694], [4.472, 10.071, 8.327], [1.948, 3.514, 6.693], [4.951, 8.29, 14.854], [4.034, 10.246, 9.905], [2.856, 9.693, 5.924], [9.115, 6.855, 13.36], [10.341, 7.433, 15.97], [3.461, 5.808, 8.95], [6.407, 8.355, 10.622], [6.137, 4.806, 12.552], [8.104, 3.951, 8.895], [0.556, 2.949, 8.886], [3.469, 4.04, 6.644], [0.142, 8.992, 12.684], [7.447, 10.14, 6.671], [2.806, 2.486, 13.656], [1.145, 6.921, 15.206], [7.572, 10.373, 14.886], [1.908, 6.884, 10.908], [2.108, 8.396, 10.311], [3.98, 4.497, 8.149], [5.157, 0.792, 7.502], [2.122, 5.692, 9.824], [7.977, 10.38, 11.269], [1.518, 9.425, 13.406], [7.414, 4.981, 6.607], [7.88, 9.02, 10.444], [8.912, 7.962, 10.994], [7.69, 9.839, 19.301], [4.488, 0.935, 17.956], [4.369, 9.96, 19.5], [0.462, 3.357, 13.712], [6.607, 9.168, 17.616], [4.79, 0.688, 15.066], [6.153, 3.362, 20.11], [1.777, 4.054, 17.822], [6.01, 5.862, 19.726], [1.076, 8.815, 18.14], [2.623, 9.689, 23.697], [6.162, 8.564, 19.989], [2.621, 3.004, 22.172], [2.716, 2.102, 18.171], [6.12, 8.253, 22.177], [7.8, 4.85, 19.603], [4.371, 6.85, 21.691], [4.169, 8.54, 18.078], [9.622, 9.685, 23.702], [7.87, 9.372, 21.885], [2.62, 1.628, 23.644], [9.624, 4.002, 19.972], [5.197, 4.049, 15.893], [4.373, 0.339, 23.269], [9.794, 7.642, 17.872], [9.624, 0.828, 17.366], [2.621, 6.879, 23.647], [0.871, 9.372, 21.882], [0.874, 6.851, 21.69], [9.538, 8.707, 19.987], [0.871, 4.122, 21.879], [6.121, 3.005, 22.172], [7.872, 0.338, 23.27], [2.619, 4.437, 23.698], [7.869, 6.852, 21.691], [2.664, 5.835, 19.97], [4.37, 1.601, 21.688], [7.872, 5.588, 23.27], [0.874, 1.6, 21.686], [9.621, 3.004, 22.171], [9.051, 9.485, 17.551], [6.122, 4.433, 23.701], [7.744, 1.154, 17.979], [4.371, 5.588, 23.273], [7.872, 1.6, 21.687], [3.374, 4.72, 16.554], [0.872, 5.588, 23.27], [9.622, 6.875, 23.645], [0.853, 9.917, 19.81], [4.372, 4.123, 21.884], [4.165, 5.997, 17.989], [9.621, 8.254, 22.176], [2.661, 8.586, 20.128], [4.374, 9.375, 21.88], [9.621, 1.624, 23.64], [2.576, 3.216, 20.052], [2.622, 8.255, 22.175], [2.509, 7.324, 18.493], [0.872, 0.339, 23.268], [2.273, 6.576, 16.377], [4.351, 4.759, 19.782], [9.513, 1.603, 15.457], [6.121, 9.682, 23.706], [8.197, 6.566, 18.572], [9.622, 4.435, 23.699], [2.543, 0.522, 19.475], [6.092, 2.161, 18.487], [6.124, 0.573, 19.815], [1.028, 4.638, 19.619], [6.122, 1.623, 23.639], [7.872, 4.123, 21.882], [6.118, 6.874, 23.647], [1.244, 1.978, 15.006], [4.698, 2.592, 14.582], [5.524, 6.278, 12.821], [5.884, 9.74, 15.718], [1.078, 1.433, 17.08], [7.314, 4.682, 13.689], [2.123, 4.187, 12.871], [2.999, 2.711, 16.061], [9.131, 4.595, 15.51], [9.417, 4.881, 13.54], [3.412, 5.131, 14.498], [7.232, 4.586, 15.907], [0.592, 6.338, 18.663], [2.658, 9.827, 12.294], [7.344, 3.861, 17.912], [5.965, 7.224, 18.136], [4.014, 6.922, 13.785], [0.908, 5.727, 14.145], [10.05, 0.802, 19.309], [6.549, 6.41, 16.447], [5.08, 3.61, 12.835], [4.369, 3.464, 18.221], [2.848, 6.412, 12.156], [9.126, 4.329, 11.524]]}, "run_times": ["melt and quench of 2 cells with the learned potential PET-MAD, 64 runs (168 atoms): 2,068 to 5,684 s each on 4 vCPUs (AMD EPYC, Intel Xeon).", "r²SCAN relaxation, 127 runs (168 atoms): 86 to 1,013 s each on 16 vCPUs (AMD EPYC, Intel Xeon).", "HSE06 single point, 4 runs (168 atoms): 453 to 601 s each on 16 vCPUs (AMD EPYC)."]}